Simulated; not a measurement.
{"formula": "AlTa4Te6Se2", "space_group": "Imm2", "property": "relaxed structure and formation energy", "method": {"name": "r²SCAN+rVV10", "program": "dft", "known_error": "On compounds with a large volume per atom in our tests, it missed measured formation enthalpies by 0.06 eV per atom and volumes by 1.7% on average. Its competing phases and elements may have used any of our builds. Put on one zero, their energies agreed within 0.13 meV per atom in nine of ten, but about one magnetic run in fifty ended in another state."}, "notes": ["A learned potential took the relaxation's first steps, and DFT finished it. No distortion of lower symmetry was looked for, except any that an order of spins or orbitals brings, so the crystal may be unstable against one.", "The values with spin–orbit coupling rest on a further run, with no atom moved and the spins started along c. All the others leave it out.", "The hull is built from a list of measured and predicted phases of these elements, in the same method. Most of those were relaxed by a learned potential and then loosely by DFT, which in a few left the potential's cell as it was.", "In our tests the cohesive energies of 22 transition metals missed by 0.4 eV per atom on average, and a compound carries its elements' errors in proportion.", "A label such as Ta1 counts that element's sites, in the structure's order.", "The formation energy is relative to fcc Al, bcc Ta, trigonal Te and trigonal Se.", "Our list of phases has no other structure of this formula, so none was compared.", "r²SCAN+rVV10 can choose the wrong magnetic order, or give one to a crystal that really has none."], "caution": "Some of these results are doubtful; see the notes after them.", "structure": {"cell": {"a": 7.728, "b": 7.919, "c": 10.961}, "sites": [["Al", "2a", 0, 0, 0], ["Ta", "4c", 0.186, 0, 0.4148], ["Ta", "4d", 0, 0.21, 0.6059], ["Te", "4c", 0.2662, 0, 0.1455], ["Te", "4c", 0.2686, 0, 0.6578], ["Te", "4d", 0, 0.2786, 0.8753], ["Se", "4d", 0, 0.2623, 0.3803]], "relaxed_in": "r²SCAN+rVV10", "before_relaxation": {"source": "a guess, made by putting other elements into another crystal's structure, and relaxing or resizing it with learned potentials", "space_group": "Imm2", "cell": {"a": 7.819, "b": 7.924, "c": 11.043}, "sites": [["Al", "2a", 0, 0, 0], ["Ta", "4c", 0.1879, 0, 0.4122], ["Ta", "4d", 0, 0.2066, 0.6057], ["Te", "4c", 0.2655, 0, 0.1421], ["Te", "4c", 0.269, 0, 0.6541], ["Te", "4d", 0, 0.2768, 0.8738], ["Se", "4d", 0, 0.2573, 0.3822]]}}, "values": {"formation_energy_eV_per_atom": -0.583, "energy_above_hull_meV_per_atom": 0, "cohesive_energy_eV_per_atom": 5.01, "band_gap_eV": 0.2, "gap_is_direct": false, "least_direct_gap_eV": 0.22, "density_g_per_cm3": 8.29, "volume_Å3_per_atom": 25.8, "magnetic_order": "ferromagnetic", "kind_of_order_is_decided_in_this_method": false, "net_moment_μB_per_formula_unit": 1.0, "formation_energy_with_spin_orbit_eV_per_atom": -0.575, "band_gap_with_spin_orbit_eV": 0.2, "dimensions_of_bonding": 3, "is_polar": true, "nearest_neighbours_Å": {"Ta–Se": 2.51, "Al–Te": 2.6, "Ta–Te": 2.72}, "neighbours": {"Al": "4 Te at 2.60 Å [AlTe₄ tetrahedron, angles 104 to 116°]", "Ta1": "2 Se at 2.55 Å, 4 Te (1 at 2.74 and 3 at 3.02 Å) and 3 Ta (1 at 2.88 and 2 at 3.04 Å) [TaSe₂Te₄ octahedron, uneven bonds, angles 71 to 109°]", "Ta2": "1 Se at 2.51 Å, 5 Te (2 at 2.72, 2 at 2.95 and 1 at 3.00 Å) and 3 Ta (2 at 3.04 and 1 at 3.33 Å) [TaSeTe₅ octahedron, uneven bonds, angles 73 to 108°]", "Te1 and Te3": "1 Al at 2.60 Å and 3 Ta at 2.95 to 3.02 Å", "Te2": "3 Ta (2 at 2.72 and 1 at 2.74 Å)", "Se": "3 Ta (1 at 2.51 and 2 at 2.55 Å)"}, "lowest_mixture_of_other_formulas": [{"formula": "AlTa4Te4Se4", "space_group": "F-43m", "share_of_atoms": 0.5, "formation_energy_eV_per_atom": -0.702, "structure_is_by_analogy": true}, {"formula": "AlTa2Te4", "space_group": "P2_1/c", "share_of_atoms": 0.269, "formation_energy_eV_per_atom": -0.47, "structure_is_by_analogy": true}, {"formula": "TaTe2", "space_group": "C2/m", "share_of_atoms": 0.231, "formation_energy_eV_per_atom": -0.428, "structure_is_from": "the Materials Project"}], "energy_above_that_mixture_meV_per_atom": -6}, "notes_on_the_results": {"notes": ["Through its 4 Te, Al shares corners with 12 Ta. Through its 4 Te and 2 Se, Ta1 shares edges with 6 Ta, and corners with 3 Al. Through its 5 Te and 1 Se, Ta2 shares edges with 6 Ta, and corners with 3 Al.", "The relaxed crystal is itself among the listed phases, one built by analogy with a form of GaTa₄Te₆Se₂.", "The magnetic order is undecided, since the lowest states are too close to rank with confidence.", "The gap depends on the order: in r²SCAN+rVV10 and on the same k-points, another state, with opposed spins and no net moment, has a gap that is 0.09 eV wider.", "The band gap is indirect, from a point near k = (0, 0, 0.65) to the zone-boundary point k = (0, 0, 1). At their nearest, the two edges' k-points lie 0.20 Å⁻¹ apart. Both edges of the gap belong to the majority spin. The least direct gap within one spin lies at the zone-boundary point k = (0, 0, 1). Here k is in the reciprocal axes of the conventional cell.", "Spin–orbit coupling changes the gap by at most a third, and on average narrows the direct gaps by under a third of the least one, so the bands are taken not to be inverted by it.", "In r²SCAN+rVV10, a gap as narrow as this crystal's is often half the real one, or less."]}, "run_times": {"relaxation_and_ground_state": ["The learned potential PET-MAD, first guess at the structure, which DFT may not use (13 atoms): 11 s on 4 vCPUs (AMD EPYC).", "r²SCAN+rVV10 single point, 4 runs (13 atoms): from 13 s (48 k-points, light settings) to 26 s (4×4×4 k-mesh, spin-polarised, light settings) on 4 vCPUs (AMD EPYC), summing to 81 s.", "r²SCAN+rVV10 single point, 10 runs (spin-polarised): from 16 s (13 atoms, 48 k-points, light settings) to 47 s (26 atoms, 32 k-points, light settings) on 16 vCPUs (AMD EPYC), summing to 4.2 min.", "r²SCAN+rVV10 relaxation (13 atoms, 72 k-points, spin-polarised, 7 steps): 32 s on 16 vCPUs (AMD EPYC).", "r²SCAN+rVV10 single point with band energies, 4 runs (13 atoms, spin-polarised): from 16 s (48 k-points, bands at 16 k-points) to 52 s (128 k-points, bands at 93 k-points) on 16 vCPUs (AMD EPYC), summing to 2.1 min.", "r²SCAN+rVV10+SOC single point with band energies, 2 runs (13 atoms, 48 k-points): 43 s (bands at 16 k-points) and 49 s (with a search for the band edges over many further k-points) on 16 vCPUs (AMD EPYC).", "Together these used 2.3 vCPU-hours."]}}